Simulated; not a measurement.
{"material": "amorphous SiO₂/largely crystalline HfO₂ with an oxide layer of 75% Pm and 25% Pb", "family": "dipole layers between amorphous silica and largely crystalline hafnia", "design": {"dopant": "Pm", "codopant": "Pb", "share": 25}, "added_cations_1e14_per_cm2": {"Pb": 1.81, "Pm": 5.44}, "method": "Learned potentials made this structure. NEP89 quenched the two films, and PET-MAD relaxed them, and then, with every mass set to 25 u, melted the middle of the stack at 5000 K, held it at 3200 K for 4.5 ps, cooled it to 1400 K in 9 ps and then to 100 K, and relaxed it. r²SCAN in our DFT code at 500 eV (PAW, Γ point, dipole correction) then relaxed it for up to 12 steps, towards 0.12 eV/Å. Atoms tagged 0 stayed where the potentials put them, and those tagged 2 moved as one body. The undoped stacks' and crystalline oxides' values were calculated beforehand in our DFT code, with the same PAW files. A threshold shift is the vacuum step of a blank, which is the same stack with a layer of HfO₂, less this stack's. The learned potential is poor for open 4f shells, so it melted La in place of Pm, and only the DFT relaxation tells the two apart. There Pm is trivalent, with its 4f electrons held in the core, so their levels are left out of the gap.", "check_against_measurements": "This method missed its check: for six elements, differences between mean shifts were 0.32 V off, where 0.25 was allowed and predicting no change gives 0.44. That supports a large change's direction, and not its size. The other quantities are unchecked. No measured shift was compared for Pb. No measured shift was compared for Pm.", "limits": "There is no silicon channel, gate metal or fixed charge, and the layer was put at the interface by hand. The potentials have no explicit long-range electrostatics. PET-MAD's energies favour large dipoles more than r²SCAN's do, so it probably exaggerates differences between layers. The slab's free faces can set its gap. The melt's height is fixed by an assumed volume for each oxide, which the added thickness mostly repeats.", "note": "This is one small glass. Its step scatters from glass to glass by 0.6 to 1.2 V, depending on the layer, so only the mean of many is a prediction. A state's shares are as our DFT code divides it among the atoms, and another division would give other shares.", "caution": "Some of these results are doubtful; see the notes after them.", "zero_of_the_shifts": "The blank only adds HfO₂ to HfO₂, which should shift nothing, yet its vacuum step lies 0.26 ± 0.05 V from that of the stack with no layer, for an unknown cause. So the zero of these shifts is unsure by about that much, and those from the blank were mostly more negative than the measured ones.", "threshold_shift_of_all_cells_V": {"mean": -0.621, "standard_error": 0.069, "cells": 128, "mean_from_the_stack_with_no_layer": -0.356}, "r2SCAN": {"vacuum_step_hafnia_less_silica_eV": -1.018, "slab_gap_eV": 4.275, "highest_filled_state_shares": {"Si": 0.01, "O": 0.78, "Hf": 0.02, "Pm": 0.01, "Pb": 0.17}, "lowest_empty_state_shares": {"Si": 0.01, "O": 0.52, "Hf": 0.21, "Pm": 0.18, "Pb": 0.08}, "threshold_shift_V": -0.387, "largest_force_left_eV_per_angstrom": 0.326, "dopants": {"Pb": {"effective_coordination_number": 4.2, "oxygen_bond_angstrom": 2.412, "share_of_its_oxygens_on_Si": 0.44, "share_of_its_oxygens_on_Hf": 0.67}, "Pm": {"effective_coordination_number": 5.35, "oxygen_bond_angstrom": 2.381, "share_of_its_oxygens_on_Si": 0.25, "share_of_its_oxygens_on_Hf": 0.75}}, "Si_O_Si_bridges": 44, "oxygens_on_one_Si": 8, "O_O_bonds": 0}, "structure_from_the_learned_potentials": {"cell_angstrom": [10.5, 10.5, 29.0], "elements": "Si O Si O O Si Si O Si O O O O Si O Si O O O O Si O Si O O Si Si Si O O O O Si O O Si O O O Si O O O Si O Si O O O O O O O Si Si O O O O O O O Si Si Si O Si O O Si O O O Hf O O O Hf Hf O Hf O O O O O O O O O O Hf O O O Hf O O O Hf O O O O O Hf O O O Hf O Hf O Hf Hf O Hf O O O O O Hf Hf O Hf Hf O O O Hf O Hf Hf O O Hf O O O Hf O Hf Hf O Pm O Pm Pb O Pm O O O Pm O O Pm Pm O O Pb O", "tags": "0000110001101111111110100001111010101101010011010100110011100000000011001221112122121221222111111121221122212212212212111222111122122112212221111111111111111111111", "positions_angstrom": [[4.75, 7.036, 8.402], [2.42, 5.132, 5.656], [0.911, 1.338, 5.921], [9.968, 1.146, 5.152], [8.48, 0.576, 11.744], [7.33, 5.664, 9.07], [4.015, 5.354, 6.033], [6.361, 6.863, 8.612], [9.177, 10.267, 5.585], [10.128, 8.096, 9.475], [5.891, 0.206, 11.46], [8.077, 5.046, 7.754], [2.03, 3.655, 12.202], [4.449, 0.546, 10.787], [6.465, 4.699, 10.081], [8.882, 7.848, 10.465], [3.13, 4.195, 9.946], [9.175, 7.655, 12.042], [4.55, 0.828, 9.203], [2.072, 8.765, 9.275], [1.778, 4.693, 9.154], [4.184, 5.686, 7.642], [3.002, 8.296, 10.519], [8.884, 2.545, 7.866], [4.571, 6.675, 5.245], [6.017, 2.934, 6.008], [1.333, 4.062, 6.249], [7.349, 0.045, 10.725], [2.327, 7.694, 11.837], [4.555, 5.871, 14.23], [3.568, 9.737, 11.107], [9.097, 10.41, 7.225], [0.449, 3.85, 11.68], [2.568, 8.235, 5.264], [3.66, 1.813, 11.417], [8.727, 3.839, 6.893], [0.608, 10.498, 12.076], [7.137, 1.018, 9.419], [7.56, 3.459, 5.804], [5.453, 7.051, 13.534], [10.188, 4.301, 6.256], [7.301, 4.687, 12.673], [1.618, 2.688, 5.415], [0.97, 7.788, 8.617], [1.537, 6.268, 8.825], [10.042, 0.889, 11.295], [4.386, 8.223, 7.341], [10.211, 2.436, 11.762], [6.209, 0.022, 7.26], [9.956, 0.782, 9.662], [0.701, 8.116, 7.083], [10.209, 9.089, 5.064], [0.54, 4.27, 10.113], [3.415, 3.433, 11.352], [6.171, 10.5, 5.63], [0.667, 1.459, 7.52], [8.391, 6.351, 10.061], [4.764, 4.051, 11.994], [4.131, 7.35, 9.845], [5.818, 1.536, 5.169], [7.659, 10.104, 5.055], [1.819, 3.884, 7.771], [4.148, 8.184, 5.719], [5.887, 1.155, 8.37], [1.2, 8.951, 5.778], [4.926, 4.071, 5.616], [9.696, 1.158, 8.111], [5.078, 9.391, 5.129], [10.229, 4.928, 12.614], [6.073, 4.988, 11.655], [1.77, 10.483, 5.79], [5.759, 2.565, 7.579], [1.718, 7.833, 20.364], [4.336, 2.544, 23.521], [0.336, 9.548, 21.933], [4.372, 4.299, 19.326], [8.453, 8.1, 16.748], [7.845, 0.856, 18.368], [7.002, 7.794, 22.418], [1.914, 9.533, 18.274], [4.338, 6.043, 23.52], [3.193, 0.795, 23.943], [8.42, 4.454, 16.503], [5.635, 7.792, 23.891], [9.914, 5.041, 18.608], [0.338, 6.046, 21.932], [5.586, 9.546, 21.934], [1.526, 4.756, 16.058], [0.383, 4.294, 23.888], [8.112, 2.544, 22.129], [8.114, 6.044, 22.128], [3.017, 4.258, 17.638], [6.759, 7.763, 20.308], [9.772, 6.497, 14.831], [6.961, 6.956, 14.24], [8.053, 4.209, 18.472], [6.661, 2.708, 18.122], [1.272, 0.791, 20.28], [8.442, 4.294, 23.94], [0.709, 6.145, 19.796], [5.583, 2.545, 21.934], [3.194, 7.795, 23.942], [4.359, 7.441, 19.094], [9.764, 7.646, 19.716], [0.333, 2.543, 21.93], [9.587, 2.543, 23.517], [3.191, 4.295, 23.945], [4.16, 1.273, 19.086], [5.633, 4.293, 23.89], [9.59, 9.543, 23.521], [6.873, 4.268, 20.277], [9.587, 6.043, 23.518], [0.386, 0.795, 23.89], [10.283, 5.494, 16.565], [1.751, 4.294, 22.417], [2.864, 9.545, 22.13], [8.09, 8.058, 18.706], [5.586, 6.044, 21.933], [0.405, 7.301, 17.129], [9.29, 10.013, 18.878], [1.371, 4.264, 20.378], [8.444, 0.796, 23.945], [4.338, 9.544, 23.519], [7.001, 0.794, 22.419], [6.752, 9.574, 18.203], [0.565, 9.413, 19.71], [8.662, 6.157, 13.197], [9.175, 2.438, 18.996], [2.861, 2.545, 22.132], [2.865, 6.043, 22.131], [5.44, 2.594, 19.783], [5.634, 0.796, 23.892], [1.75, 0.794, 22.416], [5.559, 6.059, 19.744], [4.047, 3.0, 16.391], [8.113, 9.545, 22.137], [1.752, 7.794, 22.416], [6.731, 0.939, 20.202], [8.444, 7.791, 23.944], [0.385, 7.796, 23.889], [7.0, 4.294, 22.416], [7.869, 0.791, 16.386], [10.227, 8.503, 15.582], [0.546, 2.566, 19.719], [2.118, 5.879, 18.459], [2.313, 9.522, 13.345], [4.85, 8.515, 13.815], [6.682, 9.249, 15.646], [9.464, 1.057, 14.731], [5.684, 6.556, 11.961], [4.876, 9.591, 19.656], [7.763, 9.033, 10.281], [8.817, 9.447, 14.495], [4.381, 5.63, 16.924], [2.954, 7.647, 17.08], [7.108, 6.094, 18.383], [1.64, 7.914, 14.767], [2.865, 0.838, 17.049], [5.725, 4.438, 15.704], [4.302, 9.607, 16.655], [0.788, 10.31, 15.507], [2.142, 5.84, 13.844], [1.671, 2.706, 18.102]]}, "structure_after_r2SCAN": {"cell_angstrom": [10.5, 10.5, 29.0], "elements": "Si O Si O O Si Si O Si O O O O Si O Si O O O O Si O Si O O Si Si Si O O O O Si O O Si O O O Si O O O Si O Si O O O O O O O Si Si O O O O O O O Si Si Si O Si O O Si O O O Hf O O O Hf Hf O Hf O O O O O O O O O O Hf O O O Hf O O O Hf O O O O O Hf O O O Hf O Hf O Hf Hf O Hf O O O O O Hf Hf O Hf Hf O O O Hf O Hf Hf O O Hf O O O Hf O Hf Hf O Pm O Pm Pb O Pm O O O Pm O O Pm Pm O O Pb O", "tags": "0000110001101111111110100001111010101101010011010100110011100000000011001221112122121221222111111121221122212212212212111222111122122112212221111111111111111111111", "positions_angstrom": [[4.75, 7.036, 8.402], [2.42, 5.132, 5.656], [0.911, 1.338, 5.921], [9.968, 1.146, 5.152], [8.526, 0.544, 11.698], [7.319, 5.649, 9.066], [4.015, 5.354, 6.033], [6.361, 6.863, 8.612], [9.177, 10.267, 5.585], [10.096, 8.076, 9.424], [5.908, 0.257, 11.44], [8.077, 5.046, 7.754], [1.972, 3.696, 12.184], [4.455, 0.598, 10.788], [6.462, 4.647, 10.037], [8.84, 7.878, 10.408], [3.097, 4.218, 9.936], [9.128, 7.743, 11.986], [4.548, 0.852, 9.2], [2.037, 8.786, 9.292], [1.753, 4.702, 9.144], [4.184, 5.686, 7.642], [2.997, 8.36, 10.527], [8.884, 2.545, 7.866], [4.571, 6.675, 5.245], [6.017, 2.934, 6.008], [1.333, 4.062, 6.249], [7.361, 0.066, 10.695], [2.369, 7.776, 11.874], [4.41, 6.04, 13.915], [3.554, 9.806, 11.093], [9.097, 10.41, 7.225], [0.386, 3.866, 11.648], [2.568, 8.235, 5.264], [3.659, 1.859, 11.422], [8.727, 3.839, 6.893], [0.706, 10.551, 12.093], [7.15, 1.049, 9.399], [7.56, 3.459, 5.804], [5.399, 7.174, 13.292], [10.188, 4.301, 6.256], [7.204, 4.66, 12.667], [1.618, 2.688, 5.415], [0.97, 7.788, 8.617], [1.542, 6.276, 8.81], [10.1, 0.865, 11.286], [4.386, 8.223, 7.341], [10.193, 2.435, 11.719], [6.209, 0.022, 7.26], [9.992, 0.759, 9.648], [0.701, 8.116, 7.083], [10.209, 9.089, 5.064], [0.499, 4.289, 10.081], [3.364, 3.468, 11.348], [6.171, 10.5, 5.63], [0.667, 1.459, 7.52], [8.355, 6.354, 10.076], [4.705, 4.111, 11.96], [4.103, 7.396, 9.826], [5.818, 1.536, 5.169], [7.659, 10.104, 5.055], [1.819, 3.884, 7.771], [4.148, 8.184, 5.719], [5.887, 1.155, 8.37], [1.2, 8.951, 5.778], [4.926, 4.071, 5.616], [9.696, 1.158, 8.111], [5.078, 9.391, 5.129], [10.124, 4.959, 12.537], [6.04, 4.98, 11.595], [1.77, 10.483, 5.79], [5.759, 2.565, 7.579], [1.335, 8.177, 20.045], [3.944, 2.891, 23.199], [-0.056, 9.895, 21.61], [4.01, 4.623, 18.998], [8.134, 8.368, 16.452], [7.456, 1.173, 18.03], [6.61, 8.141, 22.096], [1.71, 9.901, 18.074], [3.946, 6.39, 23.198], [2.801, 1.142, 23.621], [8.096, 4.817, 16.245], [5.243, 8.14, 23.568], [9.539, 5.321, 18.396], [-0.054, 6.393, 21.61], [5.194, 9.894, 21.612], [1.122, 4.949, 15.803], [-0.009, 4.641, 23.565], [7.72, 2.891, 21.807], [7.722, 6.392, 21.805], [2.628, 4.588, 17.272], [6.364, 8.125, 19.978], [9.587, 6.753, 14.618], [6.843, 7.074, 14.096], [7.689, 4.52, 18.191], [6.294, 3.04, 17.794], [0.849, 1.138, 19.969], [8.05, 4.641, 23.618], [0.343, 6.485, 19.5], [5.191, 2.892, 21.612], [2.802, 8.142, 23.62], [4.017, 7.846, 18.731], [9.373, 7.979, 19.426], [-0.059, 2.89, 21.608], [9.196, 2.89, 23.195], [2.8, 4.642, 23.623], [3.875, 1.502, 18.692], [5.242, 4.64, 23.568], [9.198, 9.89, 23.199], [6.489, 4.602, 19.96], [9.195, 6.39, 23.196], [-0.006, 1.142, 23.567], [9.977, 5.805, 16.376], [1.359, 4.642, 22.094], [2.472, 9.892, 21.808], [7.725, 8.392, 18.395], [5.194, 6.391, 21.611], [0.081, 7.681, 16.917], [8.9, 10.311, 18.53], [1.018, 4.605, 20.07], [8.052, 1.143, 23.623], [3.946, 9.892, 23.197], [6.609, 1.141, 22.097], [6.31, 9.871, 17.815], [0.209, 9.759, 19.39], [8.518, 6.209, 13.051], [8.806, 2.721, 18.637], [2.469, 2.892, 21.81], [2.473, 6.39, 21.808], [5.05, 2.909, 19.433], [5.242, 1.143, 23.57], [1.358, 1.141, 22.093], [5.154, 6.4, 19.395], [3.74, 3.329, 16.1], [7.721, 9.892, 21.814], [1.361, 8.141, 22.094], [6.352, 1.245, 19.873], [8.052, 8.139, 23.622], [-0.007, 8.143, 23.566], [6.608, 4.641, 22.094], [7.475, 1.054, 16.058], [9.956, 8.804, 15.294], [0.171, 2.922, 19.392], [1.708, 6.183, 18.121], [2.476, 9.633, 13.401], [4.847, 8.67, 13.493], [6.454, 9.492, 15.331], [9.194, 1.356, 14.539], [5.771, 6.596, 11.771], [4.616, 9.917, 19.408], [7.72, 9.056, 10.194], [8.521, 9.749, 14.272], [3.937, 6.023, 16.59], [2.545, 8.037, 16.871], [6.703, 6.406, 18.066], [1.439, 8.137, 14.62], [2.524, 1.127, 16.755], [5.41, 4.796, 15.545], [3.697, 9.94, 15.795], [0.498, 10.588, 15.433], [1.958, 6.069, 13.62], [1.356, 2.978, 17.823]]}, "notes_on_the_results": {"known_limit": "Where our DFT code holds a lanthanide's 4f shell in the core, it uses pslibrary's PAW files with an added f projector. That projector was set by agreement with VASP, so a repeat in VASP isn't wholly independent. "}, "run_times": ["melt and quench of 2 cells with the learned potential PET-MAD, 64 runs (163 atoms): 2,333 to 4,987 s each on 4 vCPUs (AMD EPYC, Intel Xeon).", "r²SCAN relaxation in our DFT code, 128 runs (163 atoms): 156 to 1,598 s each on 16 vCPUs (AMD EPYC, Intel Xeon).", "HSE06 single point in our DFT code, 4 runs (163 atoms): 1,265 to 1,348 s each on 16 vCPUs (AMD EPYC, Intel Xeon)."]}